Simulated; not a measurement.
{"formula": "AgGeF6", "space_group": "P-1", "property": "electronic permittivity and Born charges", "method": {"name": "HSE06 perturbation theory, with the ions held, on the structure from r²SCAN, in its magnetic order", "program": "dft", "known_error": "In our tests of HSE06 on 15 magnetic insulators, beside four in which it gave no value or didn't finish, the electronic permittivity was typically 6% from the measured one, and no crystal's mean error was much over 10%, except in two compounds of Eu, whose values were 20 and 51% too high, but no tested crystal had a moment on a 4d or 5d metal."}, "notes": ["The indices and the reflectance, at normal incidence, hold well below the gap and above the vibrations, and the polarisability is by Clausius and Mossotti's relation. A single permittivity is a mean over directions, and the single index and the reflectance follow from the mean electronic permittivity. The principal indices are listed lowest first, and the birefringence is their spread.", "Tensors have x along a and y in the plane of a and b, and a Born tensor is that of the atom at its site's listed position, with a row for each direction of the field. An element's sites are numbered in the structure's order.", "The structure's stability wasn't tested in HSE06.", "The remaining notes are on the crystal's structure and ground state.", "r²SCAN can choose the wrong magnetic order, or give one to a crystal that really has none."], "caution": "Some of these results are doubtful; see the notes after them.", "values": {"electronic_permittivity": 2.48, "refractive_index": 1.57, "principal_refractive_indices": [1.463, 1.619, 1.635], "birefringence": 0.173, "reflectance_below_the_gap": 0.05, "electronic_polarisability_Å3_per_formula_unit": 8.16, "electronic_permittivity_tensor": [[2.59, 0.11, -0.08], [0.11, 2.28, 0.2], [-0.08, 0.2, 2.57]], "born_charges_e": [{"site": "Ag", "mean": 2.41, "tensor": [[2.59, 0.39, -0.1], [0.06, 2.11, 0.31], [-0.17, 0.31, 2.55]]}, {"site": "Ge", "mean": 4.07, "tensor": [[4.29, -0.9, -0.03], [0.56, 3.54, 0.45], [0.32, 0.43, 4.38]]}, {"site": "F1", "mean": -1.11, "tensor": [[-1.35, -0.17, -0.65], [-0.38, -0.77, -0.35], [-0.7, -0.26, -1.23]]}, {"site": "F2", "mean": -1.11, "tensor": [[-1.24, 0.43, 0.59], [0.23, -0.88, -0.35], [0.55, -0.42, -1.2]]}, {"site": "F3", "mean": -1.02, "tensor": [[-0.85, -0.01, 0.12], [-0.16, -1.17, 0.32], [0.08, 0.31, -1.03]]}]}, "structure": {"cell": {"a": 4.942, "b": 5.149, "c": 5.339, "alpha": 65.15, "beta": 89.24, "gamma": 60.14}, "sites": [["Ag", "1a", 0, 0, 0], ["Ge", "1f", 0.5, 0, 0.5], ["F", "2i", 0.1286, 0.1491, 0.2681], ["F", "2i", 0.2654, 0.1597, 0.7273], ["F", "2i", 0.4513, 0.398, 0.2927]], "relaxed_in": "r²SCAN", "starting_structure": "a calculated one, made by putting other elements into a structure from the Materials Project or the Crystallography Open Database and relaxing it with the learned potential PET-OMat"}, "ground_state": {"method": "r²SCAN", "program": "dft", "energy_above_hull_meV_per_atom": 0, "magnetic_order": "antiferromagnetic"}, "notes_on_the_results": {"notes": ["Where the gap without exact exchange is narrow or closed, as it is here, HSE06's electronic permittivity can be far off.", "The remaining notes are on the crystal's structure and ground state.", "Without a U, the gap in r²SCAN of a compound with moments on an open d shell can be several times too narrow."]}, "run_times": {"this_property": ["HSE06 single point (16 atoms, 48 k-points, spin-polarised): 41 s on 16 vCPUs (AMD EPYC).", "HSE06 DFPT permittivity and Born charges with their ground state (16 atoms, 48 k-points, further k-points of its own for the field's response, spin-polarised): 5.4 min on 32 vCPUs (AMD EPYC).", "Together these used 3.1 vCPU-hours."]}}